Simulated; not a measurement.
{"formula": "CuOsBr6", "space_group": "C2/m", "property": "effective masses", "method": {"name": "r²SCAN+rVV10 without spin–orbit coupling or phonons, as the bare bands' conductivity masses, averaged over each edge's carriers at 300 K", "program": "The DFT code and BoltzTraP2 26.3.1"}, "notes": ["A carrier's mass is the harmonic mean over directions.", "The distance to the next band is the least at one k-point, among the states within 0.1 eV of the edge.", "Spin–orbit coupling on its heavy atoms can change the masses markedly.", "Spin–orbit coupling splits a degenerate valence top, and can make the holes' density-of-states mass lighter.", "The moments are held in their order, which a real crystal may have lost at 300 K. Another order, even of nearly the same energy, can halve or double a heavy mass.", "Values are capped at 50 mₑ. A heavier mass is only rough, and the interpolation's noise can make it far too light.", "The magnetic cell is 4 times as large as the crystal's primitive cell. That folds the bands, so the next band can be the same one, brought from another wavevector.", "The remaining notes are on the crystal's structure and ground state.", "r²SCAN binds monovalent Cu in halides too weakly against divalent Cu and the metal, by 0.3 to 0.5 eV for each Cu atom in our tests against measurement. So it makes the real CuCl, CuBr and CuI unstable, and halides with less Cu too stable.", "Without a U, the gap in r²SCAN+rVV10 of a compound with moments on an open d shell can be several times too narrow.", "The magnetic orders were compared without spin–orbit coupling, which is strong on Os, and can change which is lowest.", "r²SCAN+rVV10 can choose the wrong magnetic order, or give one to a crystal that really has none."], "caution": "Some of these results are doubtful; see the notes after them.", "structure": {"cell": {"a": 6.582, "b": 10.798, "c": 7.226, "beta": 123.04}, "sites": [["Cu", "2a", 0, 0, 0], ["Os", "2c", 0, 0, 0.5], ["Br", "4i", 0.4397, 0, 0.7195], ["Br", "8j", 0.003, 0.1554, 0.243]], "relaxed_in": "r²SCAN+rVV10", "starting_structure": "a calculated one from the Alexandria database"}, "values": {"electron_mass_mₑ": 4.4, "electron_masses_by_direction_mₑ": {"along b": 2.1, "at 2° from c": 5.0, "at 2° from the normal to the bc plane": "over 50"}, "electron_density_of_states_mass_mₑ": 9.5, "effective_density_of_conduction_states_at_300_K_per_cm3": 7.4e+20, "distance_to_the_next_conduction_band_of_its_spin_eV": 0.0, "hole_mass_mₑ": 3.3, "hole_masses_by_direction_mₑ": {"along c": 1.9, "along b": 4.1, "normal to the bc plane": 7.6}, "hole_density_of_states_mass_mₑ": 6.5, "effective_density_of_valence_states_at_300_K_per_cm3": 4.2e+20, "distance_to_the_next_valence_band_of_its_spin_eV": 0.0}, "ground_state": {"method": "r²SCAN+rVV10", "program": "dft", "energy_above_hull_meV_per_atom": 17, "magnetic_order": "antiferromagnetic"}, "notes_on_the_results": {"notes": ["Electrons: 2.12 mₑ along b, 5.04 at 2° from c and 160 at 2° from the normal to the bc plane, with a harmonic mean of 4.44. Their density-of-states mass, with all bands and valleys, is 9.54 mₑ. Two bands of one spin meet at the edge, to within 5 meV.", "Two bands of one spin meet at the valence top, to within 5 meV.", "The gap of these bands, 0.46 eV, is well under HSE06's, 1.63, but HSE06 can overstate the gaps of such compounds, so either may be the nearer.", "The remaining notes are on the crystal's structure and ground state.", "The crystal's relaxation moved far from the starting structure."], "on_the_method": {"known_error": "We have no test on magnets or on bands as narrow as its electrons' and holes', whose masses depend strongly on the functional, and whose real carriers often hop as small polarons."}}, "run_times": {"this_property": ["r²SCAN+rVV10 single point with band energies, 9 runs (32 atoms, 48 k-points, spin-polarised): from 27 s (bands at 26 k-points) to 6.2 min (bands at 160 k-points) on 16 vCPUs, summing to 37 min.", "BoltzTraP2, band interpolation and Boltzmann transport (32 atoms, 24 bands, 436 irreducible k-points): 6 s on 4 vCPUs (AMD EPYC).", "Together these used 9.9 vCPU-hours."]}}